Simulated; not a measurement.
{"formula": "SrIn2Cl4", "space_group": "C2/m", "property": "band gap", "method": {"name": "HSE06, without phonons or spin–orbit coupling, but for the values that name the coupling", "program": "dft", "known_error": "In our tests on 31 oxides and halides of Zn, Cd, Ga, In, Ge, Sn or Sb, HSE06's gap was nearly always narrower than the measured one, by 0.55 eV on average."}, "notes": ["HSE06's band edges were sought on its k-mesh, at points where the ground state's bands lie at or near their edges, and where its own levels pointed to a narrower gap. So a place that symmetry doesn't fix is usually taken from those bands, and is only rough.", "Coordinates of k are in the reciprocal axes of the conventional cell."], "structure": {"cell": {"a": 14.768, "b": 4.236, "c": 8.093, "beta": 117.23}, "sites": [["Sr", "2a", 0, 0, 0], ["In", "4i", 0.1348, 0, 0.5772], ["Cl", "4i", 0.2087, 0, 0.2839], ["Cl", "4i", 0.4699, 0, 0.2112]], "relaxed_in": "r²SCAN+rVV10", "starting_structure": "a calculated one from the Alexandria database"}, "values": {"band_gap_eV": 3.32, "gap_type": "indirect", "valence_top_at": "near k = (0.02, 0.23, −0.06)", "conduction_bottom_at": "zone-boundary point k = (0, 0, 0.5)", "least_direct_gap_eV": 3.53, "least_direct_gap_at": "zone-boundary point k = (0, 0, 0.5)", "band_gap_with_spin_orbit_eV": 3.31}, "ground_state": {"method": "r²SCAN+rVV10", "program": "dft", "energy_above_hull_meV_per_atom": 83, "band_gap_eV": 2.8, "magnetic_order": "none"}, "notes_on_the_results": {"notes": ["The gap with spin–orbit coupling is HSE06's, less the 0.01 eV that the coupling takes from the gap in r²SCAN on this structure.", "The remaining notes are on the crystal's structure and ground state.", "The crystal's relaxation began in space group P-1 with 7 atoms in the primitive cell, and ended within 0.03 Å of the higher symmetry of space group C2/m."]}, "run_times": {"this_property": ["HSE06 single point with band energies (7 atoms, 48 k-points, bands at 4 k-points): 14 s on 16 vCPUs (Intel Xeon).", "r²SCAN single point, 2 runs (7 atoms): 5 s (48 k-points) and 29 s (200 k-points) on 4 vCPUs.", "r²SCAN single point with band energies (7 atoms, 48 k-points, bands at 170 k-points): 10 s on 16 vCPUs (Intel Xeon).", "r²SCAN single point with band energies, 2 runs (7 atoms, 48 k-points): 5 s (bands at 15 k-points) and 6 s (bands at 38 k-points) on 4 vCPUs (AMD EPYC).", "r²SCAN+SOC single point with band energies (7 atoms, 48 k-points, with a search for the band edges over many further k-points): 12 s on 16 vCPUs (Intel Xeon).", "Together these used 13 vCPU-minutes.", "Of these, the runs added for a study of the band edges with spin–orbit coupling (methods run: r²SCAN, r²SCAN+SOC) used 8.9 vCPU-minutes.", "A calculation may also rest on runs that weren't added for it."]}}